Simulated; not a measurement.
{"formula": "CrP2F", "space_group": "Cmcm", "property": "altermagnetism and spin splitting", "method": {"name": "r²SCAN", "program": "dft", "known_error": "Its classing of a given order agreed with a second analysis for all 137 antiferromagnets in our tests, so it is as sure as the calculated order and structure."}, "notes": ["These values belong to the calculated collinear order, which may well not be the real one, and another order would have others.", "In the calculated order, spins are opposed in all of the Cr–Cr pairs at 3.35 Å and in none at 4.06 Å. The real crystal's pattern can be another.", "The remaining notes are on the crystal's structure and ground state.", "r²SCAN can give a metal moments that are too large, or that the real one lacks, and can choose the wrong order."], "caution": "The crystal's structure or ground state is in some doubt; see the notes after the results.", "structure": {"cell": {"a": 4.062, "b": 5.323, "c": 11.687}, "sites": [["Cr", "4c", 0, 0.1909, 0.25], ["P", "8f", 0, 0.1941, 0.0351], ["F", "4c", 0, 0.7111, 0.25]], "relaxed_in": "r²SCAN", "starting_structure": "a calculated one from the Alexandria database"}, "values": {"is_altermagnet": false, "largest_spin_moment_within_a_sphere_μB": 3.12}, "ground_state": {"method": "r²SCAN", "program": "dft", "energy_above_hull_meV_per_atom": 366, "magnetic_order": "antiferromagnetic"}, "notes_on_the_results": {"notes": ["It isn't an altermagnet, since a translation takes one spin's atoms to the other's, which makes the two spins' bands the same at every k-point. Of the orders that were searched, the best altermagnet lies 94 meV per Cr higher. That compares the best order of each sort on the structure and k-points of the search's rougher runs, and so leaves out what each gains by relaxing.", "The remaining notes are on the crystal's structure and ground state.", "The crystal's relaxation began in space group I-42d with 8 atoms in the primitive cell, and didn't keep that symmetry.", "Against the structure on which the magnetic orders were first compared, the lowest one's relaxation strains the crystal by up to 21.0% and shifts atoms by up to 0.87 Å."]}}